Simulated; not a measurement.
{"film": "amorphous InGaZnO₄ (cooled at 270 K/ps)", "defect": "an oxygen vacancy", "method": "Plane-wave PAW DFT in VASP 6.6.1, with the potentials In_d, Ga_d_GW, Zn, O and H, at 450 eV, in a periodic amorphous cell of about 72 metal atoms, made self-consistent at the one k-point (¼, ¼, ¼). Each run begins with a rough one in PBEsol, which in a charged cell gives a BRMIX warning, as it starts from neutral atoms. Every run is a single point at a structure that r²SCAN relaxed in our DFT code, in a cell that a learned potential had quenched. A defect's structure is a minimum from a search about one site. It needn't be the lowest there, nor its charge the stable one. The cell has one defect for about 100 O, and a uniform background cancels any charge. Its O are matched to the perfect film's by the least movement, which also names any vacant site, and a distance from the defect is from the nearest of that site and its H. r²SCAN and LAK are meta-GGAs, and HSE06 is a screened hybrid. A shift is a core electron's binding energy, as XPS sees it, less its element's mean in the perfect cell. An initial-state shift has no hole, and is that of the depth of r²SCAN's 1s level, for the metals too. A shift with the hole comes from the cost in total energy of taking an electron from one atom's O 1s, In 3d, Ga 2p or Zn 2p shell and out of the cell, while the valence electrons relax, without spin, and the atoms and the other core electrons are held. That cost less the 1s level's depth is set against its mean over eight O, or two atoms of that metal, drawn at random from the perfect cell, and the difference is added to the initial-state shift. A defect's cell is aligned with the perfect one on the levels of the half of the atoms that lie furthest from the defect. The atoms described are any hydroxyl's O, the nearest metal to any H on metal and, where electrons are trapped, the nearby metal or pair of metals whose spheres gain most s electrons in r²SCAN. Beside an H, those must also match the metals that hold the electrons in our DFT code. If that leaves no O or no metal, the most changed one is added, which is that within 4 Å whose 1s level the defect moves most, up or down. In, Ga and Zn count as bonded to O within 2.65, 2.35 and 2.5 Å, and to H within 2.45, 2.2 and 2.25, and H to O within 1.3.", "film's_making": "The film is modelled by 8 cubic, periodic and stoichiometric cells of 168 atoms, with no surface and no hydrogen of their own. A learned potential cooled each from a melt, at 270 K/ps from 1,900 to 700 K, at no pressure. r²SCAN relaxed the cells to zero pressure, though a cube keeps a shear stress of about 1 GPa, and aged them: it put a vacancy (neutral, and +2) or a proton at each O, or a hydride beside each metal atom, relaxed, undid that and relaxed again, and kept any form that was over 0.04 eV lower with no O–O or metal–metal bond. A wider search can still find lower ones. A sputtered or ALD film isn't made so, and its structure may differ.", "known_errors": "An initial-state shift can have the wrong sign beside a defect: in our first 450 or so defects, r²SCAN's hole added 0.4 to 1.0 eV at a hydroxyl, and took 0.3 to 1.0 eV from a metal with trapped electrons, 0.2 ± 0.1 from a hydride's metal and 0.1 ± 0.2 from an O beside a vacancy. Beside a charged defect that was alone, with no free carriers, the shifts would be roughly 0.2 eV higher for each positive charge and lower for each negative one, which can be 100% of them, and that isn't added. The few drawn atoms leave the zero of the shifts with a hole unsure by about 0.04 eV, or 8% of a shift of 0.5 eV. In five defects' cells, a cutoff of 600 eV or four k-points moved r²SCAN's shifts by at most 0.01 eV, or 2% of their mean size. Between gases, such shifts were within about 5% of those of PySCF with all electrons, though each metal had only two or three gases. No larger cell was tried, and no second code has repeated a film.", "lab_check": "Against hydroxyls' measured O 1s shifts in eight crystalline hydroxides and oxyhydroxides, r²SCAN's were 14% (0.16 eV) off on average, mostly too small, which passes our bar of 25%. LAK's and HSE06's were 12% off. In amorphous InGaZnO₄, ZnGa₂O₄ and ZnAl₂O₄, seven separations of O 1s from a metal's line, less the same in that metal's own oxide, were 92% (0.23 eV) off in r²SCAN, which misses that bar, though the sources themselves scatter by 0.1 to 0.3 eV. The shifts of metal–metal bonds in GaSe and InSe had the right sign and were 33% too small, but are too few for a test. No shift at a vacancy or a hydride was checked.", "series": "XPS shifts: oxygen vacancies in amorphous InGaZnO₄ (cooled at 270 K/ps)", "cell": {"name": "cell 2, site 146", "atoms_with_no_defect": "In24 Ga24 Zn24 O96", "side_Å": 13.05, "film's_density_g/cm³": 5.75}, "charge": "0", "metals_about_the_vacant_site_in_the_perfect_film": "InGaZn2", "atoms_within_4_Å_of_the_defect_or_described_below,_by_their_numbers_in_this_cell,_xyz_in_Å": "the vacant site: 0.00 0.00 0.00; Ga 26: -1.01 0.44 1.28; In 21: 0.61 1.56 -0.66; Zn 59: -1.42 -0.77 -1.89; Zn 63: 2.42 -0.91 0.02; O 88: 2.27 0.44 -1.30; O 159: -1.46 1.11 -1.99; O 109: -1.16 -1.12 2.25; O 87: -2.78 0.43 0.45; O 76: 2.46 -0.20 1.72; O 155: 1.35 2.80 0.90; Ga 41: -2.81 1.73 -0.86; O 79: -1.48 1.84 2.51; O 92: 2.19 -2.58 -0.77; O 125: -0.20 -1.61 -3.20; O 122: -2.20 -2.42 -1.56; O 105: 0.81 3.40 -1.66; In 8: 2.80 1.86 1.97; Zn 69: 1.54 -2.58 -2.55; In 17: -0.65 -3.17 2.31; O 113: -2.24 3.31 -0.08", "atoms": [{"line": "O 1s of atom 76", "is": "the most changed O within 4 Å", "neighbours_(and_how_many_O_each_metal_has)": "Zn at 1.84 Å (3 O), In at 2.09 Å (6 O), In at 2.11 Å (6 O)", "from_the_defect_Å": 3.0, "in_the_perfect_film": "Zn at 1.86 Å (4 O), In at 2.08 Å (6 O), In at 2.08 Å (6 O)", "moved_from_there_Å": 0.02, "initial-state_shift_in_r²SCAN_eV": -0.52, "of_which_the_change_from_the_perfect_film_eV": 0.27, "shift_with_the_hole_eV": {"r²SCAN": -0.67, "LAK": -0.69, "HSE06": -0.7}}, {"line": "Ga 2p of atom 26", "is": "a metal with a share of the trapped electrons", "neighbours": "O at 1.85, 1.92 and 1.96 Å; nearest metal In at 2.76 Å", "from_the_defect_Å": 1.69, "in_the_perfect_film": "O at 1.80, 1.84, 1.85 and 1.91 Å; nearest metal Zn at 3.11 Å", "moved_from_there_Å": 0.24, "s_electrons_gained_in_r²SCAN": 0.1, "initial-state_shift_in_r²SCAN_eV": 0.16, "of_which_the_change_from_the_perfect_film_eV": -0.01, "shift_with_the_hole_eV": {"r²SCAN": -0.46, "LAK": -0.49, "HSE06": -0.5}}, {"line": "In 3d of atom 21", "is": "a metal with a share of the trapped electrons", "neighbours": "O at 2.10, 2.11, 2.12 and 2.51 Å; nearest metal Ga at 2.76 Å", "from_the_defect_Å": 1.8, "in_the_perfect_film": "O at 2.05, 2.05, 2.11, 2.20 and 2.39 Å; nearest metal Zn at 3.03 Å", "moved_from_there_Å": 0.51, "s_electrons_gained_in_r²SCAN": 0.07, "initial-state_shift_in_r²SCAN_eV": 0.07, "of_which_the_change_from_the_perfect_film_eV": 0.06, "shift_with_the_hole_eV": {"r²SCAN": -0.37, "LAK": -0.39, "HSE06": -0.42}}], "other_atoms_within_4_Å": {"columns": "the atom (and its neighbours), its distance from the defect in Å, its initial-state shift in r²SCAN, and the change in that from the perfect film, in eV", "rows": ["Zn 59 (3 O, was 4 O) 2.49 1.08 0.79", "Zn 63 (3 O, was 4 O) 2.58 0.09 0.71", "O 88 (In2Zn) 2.65 -0.51 0.16", "O 159 (InGaZn2) 2.71 0.90 0.06", "O 109 (InGaZn) 2.77 0.01 -0.04", "O 87 (Ga3) 2.85 0.62 -0.13", "O 155 (In3) 3.24 -0.75 -0.13", "Ga 41 (4 O) 3.41 0.46 -0.05", "O 79 (InGa2) 3.45 0.08 -0.21", "O 92 (InZn2) 3.46 0.01 0.21", "O 125 (InGaZn2) 3.58 0.38 0.10", "O 122 (InGaZn) 3.62 0.06 0.22", "O 105 (In2Zn) 3.87 -0.58 -0.09", "In 8 (6 O) 3.89 -0.52 -0.04", "Zn 69 (4 O) 3.94 -0.14 0.08", "In 17 (5 O) 3.97 0.33 0.08", "O 113 (InGa2) 4.00 0.70 0.02"]}, "initial-state_shifts_in_r²SCAN_of_the_cell's_95_O": {"mean_change_from_the_perfect_film_of_the_12_within_4_Å_eV": 0.04, "greatest_eV": {"here": 0.93, "at_the_same_sites_in_the_perfect_film": 0.89}, "number_over_+0.8_eV": {"here": 3, "at_the_same_sites_in_the_perfect_film": 3}}, "mean_seconds_for_one_hole_on_16_vCPUs,_with_the_last_two_starting_from_r²SCAN's_orbitals": {"the start in PBEsol": 250, "r²SCAN": 434, "LAK": 553, "HSE06": 2438}, "run_times": ["r²SCAN ground state, with core levels and field gradients, in VASP, 2 runs (167 to 168 atoms): 799 to 902 s each on 16 vCPUs (AMD EPYC, Intel Xeon).", "single points with a core hole in r²SCAN, then LAK, then HSE06, in VASP, 3 runs (167 atoms): 2,854 to 5,029 s each on 16 vCPUs (AMD EPYC, Intel Xeon).", "LAK ground state, with core levels and field gradients, in VASP (167 atoms): 816 s on 16 vCPUs (AMD EPYC).", "HSE06 ground state, with core levels and field gradients, in VASP (167 atoms): 2,908 s on 16 vCPUs (Intel Xeon)."]}